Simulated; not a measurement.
{"material": "amorphous Hf₂In₂O₇ on GaN", "family": "amorphous insulators on GaN and silicon carbide", "design": {"channel": "GaN", "host": "In", "guest": "Hf", "share": 0.5, "nitrogen": 0}, "what": "one periodic stack of amorphous Hf₂In₂O₇ and GaN(0001), with two interfaces", "formula": "Ga120Hf20In20H18N120O79", "method": "Quenched from the melt with the learned potential PET-MAD, and partly relaxed in r²SCAN with the channel's inner planes held. The barriers use this stack's line-up, HSE06 edges for the channel, and dielectric-dependent PBE0 edges for the vibrating glass. The channel is two mirrored halves, whose backs are capped with hydrogen and face each other across a gap.", "check_against_measurements": {"summary": "Barriers for holes were compared with 18 photoemission values from three groups, mostly of simple oxides on GaN. A change of insulator within one group's values was 0.63 eV off, against 1.03 eV for predicting no change, but among the metal oxides alone it was hardly better than predicting no change. Barriers for electrons failed the same check (1.6 eV off, no better than no change), and oxynitrides, the interface's own dipole and the other properties are unchecked.", "properties": {"barrier for holes": {"bar": "missed, with an error in a change of 0.63 eV, where 0.5 was allowed and predicting no change gives 1.03", "least_change_taken_as_resolved": "0.65 eV"}}, "failed": {"barrier for electrons": "an error in a change of 1.63 eV, against a bar of 0.50 and 1.60 for predicting no change"}}, "known_limit": "Against 12 measured cases on GaN and SiC, ten of this method's conduction edges were within about 0.8 eV, as often high as low. MgO's was about 3 eV too low, and that of an oxide of Al and Ti 1.5 eV too high. So a change in the barrier for electrons between insulators was no better than predicting none.", "caveats": ["By our own rule, a cell is partly crystallised if its cations' strongest Bragg peak is over half a perfect crystal's. Glassy ones have 0.15 to 0.4 of it, and some lie between.", "The hybrid's gaps of these glasses can miss those of real films by about 2 eV either way. Silica's is 9.9 eV against a measured 8.9 (Afanas'ev and Stesmans, 2000), and MgO's barriers on GaN are 2.3 eV for holes and 0.1 for electrons, against a measured 1.2 and 2.8 (Supardan and colleagues, 2019)."], "against_photoemission": "This very pair wasn't compared. In the check's HfO₂ on GaN, the barrier for holes is 0.31 eV above the median of 2 series of measurements (whose values span 1.3 eV). This design may miss by another amount.", "quench_ps": 13.8, "partly_crystallised": false, "strongest_bragg_peak_of_the_cations": 0.351, "barriers_ev": {"electrons": 0.092, "holes": 1.001}, "r2scan_gap_at_one_k_point_ev": 2.292, "largest_force_left_ev_angstrom": 0.07, "structure_from_learned_potential": {"lattice_angstrom": [[9.567, 5.524, 0.0], [-9.567, 5.524, 0.0], [0.0, 0.0, 44.738]], "sites_fractional": [["Ga", 0.9994, 0.5003, 0.6264], ["Ga", 0.169, 0.8352, 0.6261], ["Ga", 0.002, 0.0027, 0.6262], ["Ga", 0.1708, 0.3333, 0.6294], ["Ga", 0.3374, 0.6725, 0.6264], ["Ga", 0.3362, 0.1693, 0.6282], ["Ga", 0.5025, 0.5055, 0.6268], ["Ga", 0.6702, 0.8394, 0.6271], ["Ga", 0.5037, 0.0053, 0.6252], ["Ga", 0.6674, 0.3369, 0.6239], ["Ga", 0.8348, 0.6687, 0.6254], ["Ga", 0.8373, 0.1705, 0.6278], ["N", 0.1688, 0.6679, 0.6126], ["N", 0.3352, 0.0035, 0.6126], ["N", 0.1701, 0.1691, 0.6134], ["N", 0.3327, 0.5024, 0.6133], ["N", 0.5031, 0.8372, 0.6125], ["N", 0.4984, 0.337, 0.6124], ["N", 0.669, 0.6718, 0.6125], ["N", 0.8358, 0.003, 0.6123], ["N", 0.6717, 0.1706, 0.612], ["N", 0.8351, 0.5031, 0.6114], ["N", 0.0022, 0.8359, 0.6124], ["N", 0.006, 0.3356, 0.6136], ["Ga", 0.167, 0.6666, 0.5691], ["Ga", 0.3333, 0.0007, 0.5691], ["Ga", 0.1674, 0.1675, 0.5696], ["Ga", 0.3326, 0.4997, 0.5695], ["Ga", 0.5005, 0.8334, 0.5689], ["Ga", 0.499, 0.3337, 0.569], ["Ga", 0.6668, 0.6674, 0.569], ["Ga", 0.8335, 0.0003, 0.5691], ["Ga", 0.668, 0.167, 0.5687], ["Ga", 0.8339, 0.5006, 0.5684], ["Ga", 0.0004, 0.8339, 0.5689], ["Ga", 0.0013, 0.3333, 0.5698], ["N", 0.0, 0.5, 0.5548], ["N", 0.1667, 0.8333, 0.5548], ["N", 0.0, 0.0, 0.5548], ["N", 0.1667, 0.3333, 0.5548], ["N", 0.3333, 0.6667, 0.5548], ["N", 0.3333, 0.1667, 0.5548], ["N", 0.5, 0.5, 0.5548], ["N", 0.6667, 0.8333, 0.5548], ["N", 0.5, 0.0, 0.5548], ["N", 0.6667, 0.3333, 0.5548], ["N", 0.8333, 0.6667, 0.5548], ["N", 0.8333, 0.1667, 0.5548], ["Ga", 0.0, 0.5, 0.5111], ["Ga", 0.1667, 0.8333, 0.5111], ["Ga", 0.0, 0.0, 0.5111], ["Ga", 0.1667, 0.3333, 0.5111], ["Ga", 0.3333, 0.6667, 0.5111], ["Ga", 0.3333, 0.1667, 0.5111], ["Ga", 0.5, 0.5, 0.5111], ["Ga", 0.6667, 0.8333, 0.5111], ["Ga", 0.5, 0.0, 0.5111], ["Ga", 0.6667, 0.3333, 0.5111], ["Ga", 0.8333, 0.6667, 0.5111], ["Ga", 0.8333, 0.1667, 0.5111], ["N", 0.1667, 0.6667, 0.4967], ["N", 0.3333, 1.0, 0.4967], ["N", 0.1667, 0.1667, 0.4967], ["N", 0.3333, 0.5, 0.4967], ["N", 0.5, 0.8333, 0.4967], ["N", 0.5, 0.3333, 0.4967], ["N", 0.6667, 0.6667, 0.4967], ["N", 0.8333, 1.0, 0.4967], ["N", 0.6667, 0.1667, 0.4967], ["N", 0.8333, 0.5, 0.4967], ["N", 0.0, 0.8333, 0.4967], ["N", 1.0, 0.3333, 0.4967], ["Ga", 0.1667, 0.6667, 0.453], ["Ga", 0.3333, 1.0, 0.453], ["Ga", 0.1667, 0.1667, 0.453], ["Ga", 0.3333, 0.5, 0.453], ["Ga", 0.5, 0.8333, 0.453], ["Ga", 0.5, 0.3333, 0.453], ["Ga", 0.6667, 0.6667, 0.453], ["Ga", 0.8333, 1.0, 0.453], ["Ga", 0.6667, 0.1667, 0.453], ["Ga", 0.8333, 0.5, 0.453], ["Ga", 0.0, 0.8333, 0.453], ["Ga", 1.0, 0.3333, 0.453], ["N", 0.0, 0.5, 0.4387], ["N", 0.1667, 0.8333, 0.4387], ["N", 0.0, 0.0, 0.4387], ["N", 0.1667, 0.3333, 0.4387], ["N", 0.3333, 0.6667, 0.4387], ["N", 0.3333, 0.1667, 0.4387], ["N", 0.5, 0.5, 0.4387], ["N", 0.6667, 0.8333, 0.4387], ["N", 0.5, 0.0, 0.4387], ["N", 0.6667, 0.3333, 0.4387], ["N", 0.8333, 0.6667, 0.4387], ["N", 0.8333, 0.1667, 0.4387], ["Ga", 0.0, 0.5, 0.3949], ["Ga", 0.1667, 0.8333, 0.3949], ["Ga", 0.0, 0.0, 0.3949], ["Ga", 0.1667, 0.3333, 0.3949], ["Ga", 0.3333, 0.6667, 0.3949], ["Ga", 0.3333, 0.1667, 0.3949], ["Ga", 0.5, 0.5, 0.3949], ["Ga", 0.6667, 0.8333, 0.3949], ["Ga", 0.5, 0.0, 0.3949], ["Ga", 0.6667, 0.3333, 0.3949], ["Ga", 0.8333, 0.6667, 0.3949], ["Ga", 0.8333, 0.1667, 0.3949], ["N", 0.1667, 0.6667, 0.3806], ["N", 0.3333, 1.0, 0.3806], ["N", 0.1667, 0.1667, 0.3806], ["N", 0.3333, 0.5, 0.3806], ["N", 0.5, 0.8333, 0.3806], ["N", 0.5, 0.3333, 0.3806], ["N", 0.6667, 0.6667, 0.3806], ["N", 0.8333, 1.0, 0.3806], ["N", 0.6667, 0.1667, 0.3806], ["N", 0.8333, 0.5, 0.3806], ["N", 0.0, 0.8333, 0.3806], ["N", 1.0, 0.3333, 0.3806], ["H", 0.3333, 1.0, 0.3578], ["H", 0.1667, 0.1667, 0.3578], ["H", 0.3333, 0.5, 0.3578], ["H", 0.5, 0.8333, 0.3578], ["H", 0.6667, 0.6667, 0.3578], ["H", 0.6667, 0.1667, 0.3578], ["H", 0.8333, 0.5, 0.3578], ["H", 0.0, 0.8333, 0.3578], ["H", 1.0, 0.3333, 0.3578], ["Ga", 0.998, 0.5006, 0.002], ["Ga", 0.1669, 0.8365, 0.0011], ["Ga", 0.0001, 0.0042, 0.0021], ["Ga", 0.1675, 0.3325, 0.9981], ["Ga", 0.3317, 0.6665, 0.9995], ["Ga", 0.3319, 0.1674, 1.0], ["Ga", 0.5011, 0.5033, 0.0003], ["Ga", 0.6661, 0.8347, 1.0], ["Ga", 0.4992, 0.9987, 0.002], ["Ga", 0.6665, 0.3354, 0.9973], ["Ga", 0.8326, 0.6687, 0.9992], ["Ga", 0.8302, 0.1681, 0.998], ["N", 0.1663, 0.6683, 0.0145], ["N", 0.3336, 0.0021, 0.0151], ["N", 0.1684, 0.1697, 0.0149], ["N", 0.3319, 0.5, 0.0138], ["N", 0.4981, 0.8308, 0.0145], ["N", 0.5002, 0.3345, 0.0131], ["N", 0.6671, 0.6695, 0.0145], ["N", 0.831, 0.0039, 0.0145], ["N", 0.666, 0.1696, 0.0138], ["N", 0.8304, 0.5016, 0.0143], ["N", 0.9992, 0.8345, 0.0144], ["N", 0.9995, 0.3314, 0.0131], ["Ga", 0.1672, 0.6671, 0.0581], ["Ga", 0.3334, 0.0005, 0.0584], ["Ga", 0.1675, 0.1677, 0.0581], ["Ga", 0.3329, 0.4997, 0.0575], ["Ga", 0.4998, 0.8324, 0.0581], ["Ga", 0.5006, 0.3334, 0.0573], ["Ga", 0.667, 0.6672, 0.0579], ["Ga", 0.8326, 0.0009, 0.0579], ["Ga", 0.6675, 0.168, 0.0575], ["Ga", 0.8322, 0.5001, 0.0578], ["Ga", 0.9996, 0.8329, 0.058], ["Ga", 1.0, 0.3321, 0.0573], ["N", 0.0, 0.5, 0.0724], ["N", 0.1667, 0.8333, 0.0724], ["N", 0.0, 0.0, 0.0724], ["N", 0.1667, 0.3333, 0.0724], ["N", 0.3333, 0.6667, 0.0724], ["N", 0.3333, 0.1667, 0.0724], ["N", 0.5, 0.5, 0.0724], ["N", 0.6667, 0.8333, 0.0724], ["N", 0.5, 0.0, 0.0724], ["N", 0.6667, 0.3333, 0.0724], ["N", 0.8333, 0.6667, 0.0724], ["N", 0.8333, 0.1667, 0.0724], ["Ga", 0.0, 0.5, 0.1161], ["Ga", 0.1667, 0.8333, 0.1161], ["Ga", 0.0, 0.0, 0.1161], ["Ga", 0.1667, 0.3333, 0.1161], ["Ga", 0.3333, 0.6667, 0.1161], ["Ga", 0.3333, 0.1667, 0.1161], ["Ga", 0.5, 0.5, 0.1161], ["Ga", 0.6667, 0.8333, 0.1161], ["Ga", 0.5, 0.0, 0.1161], ["Ga", 0.6667, 0.3333, 0.1161], ["Ga", 0.8333, 0.6667, 0.1161], ["Ga", 0.8333, 0.1667, 0.1161], ["N", 0.1667, 0.6667, 0.1304], ["N", 0.3333, 1.0, 0.1304], ["N", 0.1667, 0.1667, 0.1304], ["N", 0.3333, 0.5, 0.1304], ["N", 0.5, 0.8333, 0.1304], ["N", 0.5, 0.3333, 0.1304], ["N", 0.6667, 0.6667, 0.1304], ["N", 0.8333, 1.0, 0.1304], ["N", 0.6667, 0.1667, 0.1304], ["N", 0.8333, 0.5, 0.1304], ["N", 0.0, 0.8333, 0.1304], ["N", 1.0, 0.3333, 0.1304], ["Ga", 0.1667, 0.6667, 0.1742], ["Ga", 0.3333, 1.0, 0.1742], ["Ga", 0.1667, 0.1667, 0.1742], ["Ga", 0.3333, 0.5, 0.1742], ["Ga", 0.5, 0.8333, 0.1742], ["Ga", 0.5, 0.3333, 0.1742], ["Ga", 0.6667, 0.6667, 0.1742], ["Ga", 0.8333, 1.0, 0.1742], ["Ga", 0.6667, 0.1667, 0.1742], ["Ga", 0.8333, 0.5, 0.1742], ["Ga", 0.0, 0.8333, 0.1742], ["Ga", 1.0, 0.3333, 0.1742], ["N", 0.0, 0.5, 0.1885], ["N", 0.1667, 0.8333, 0.1885], ["N", 0.0, 0.0, 0.1885], ["N", 0.1667, 0.3333, 0.1885], ["N", 0.3333, 0.6667, 0.1885], ["N", 0.3333, 0.1667, 0.1885], ["N", 0.5, 0.5, 0.1885], ["N", 0.6667, 0.8333, 0.1885], ["N", 0.5, 0.0, 0.1885], ["N", 0.6667, 0.3333, 0.1885], ["N", 0.8333, 0.6667, 0.1885], ["N", 0.8333, 0.1667, 0.1885], ["Ga", 0.0, 0.5, 0.2322], ["Ga", 0.1667, 0.8333, 0.2322], ["Ga", 0.0, 0.0, 0.2322], ["Ga", 0.1667, 0.3333, 0.2322], ["Ga", 0.3333, 0.6667, 0.2322], ["Ga", 0.3333, 0.1667, 0.2322], ["Ga", 0.5, 0.5, 0.2322], ["Ga", 0.6667, 0.8333, 0.2322], ["Ga", 0.5, 0.0, 0.2322], ["Ga", 0.6667, 0.3333, 0.2322], ["Ga", 0.8333, 0.6667, 0.2322], ["Ga", 0.8333, 0.1667, 0.2322], ["N", 0.1667, 0.6667, 0.2465], ["N", 0.3333, 1.0, 0.2465], ["N", 0.1667, 0.1667, 0.2465], ["N", 0.3333, 0.5, 0.2465], ["N", 0.5, 0.8333, 0.2465], ["N", 0.5, 0.3333, 0.2465], ["N", 0.6667, 0.6667, 0.2465], ["N", 0.8333, 1.0, 0.2465], ["N", 0.6667, 0.1667, 0.2465], ["N", 0.8333, 0.5, 0.2465], ["N", 0.0, 0.8333, 0.2465], ["N", 1.0, 0.3333, 0.2465], ["H", 0.3333, 1.0, 0.2693], ["H", 0.1667, 0.1667, 0.2693], ["H", 0.3333, 0.5, 0.2693], ["H", 0.5, 0.8333, 0.2693], ["H", 0.6667, 0.6667, 0.2693], ["H", 0.6667, 0.1667, 0.2693], ["H", 0.8333, 0.5, 0.2693], ["H", 0.0, 0.8333, 0.2693], ["H", 1.0, 0.3333, 0.2693], ["Hf", 0.238, 0.1954, 0.7039], ["O", 0.5148, 0.0329, 0.7219], ["In", 0.9863, 0.0814, 0.8228], ["In", 0.7313, 0.2302, 0.7625], ["O", 0.4727, 0.3937, 0.8996], ["O", 0.9849, 0.5008, 0.667], ["Hf", 0.5062, 0.8749, 0.6975], ["Hf", 0.7874, 0.2094, 0.8463], ["Hf", 0.297, 0.1305, 0.8067], ["O", 0.3502, 0.1699, 0.6698], ["O", 0.6966, 0.3346, 0.8585], ["O", 0.5445, 0.8427, 0.8974], ["O", 0.5116, 0.0159, 0.6664], ["O", 0.4532, 0.7846, 0.7799], ["O", 0.0395, 0.1307, 0.7232], ["O", 0.9954, 0.0162, 0.9617], ["In", 0.5249, 0.2412, 0.8865], ["O", 0.1603, 0.9871, 0.7209], ["O", 0.1891, 0.5227, 0.7183], ["O", 0.5089, 0.5221, 0.959], ["O", 0.1629, 0.8242, 0.6671], ["O", 0.6559, 0.3374, 0.6645], ["O", 0.2126, 0.334, 0.6712], ["O", 0.9712, 0.4337, 0.845], ["O", 0.8674, 0.2663, 0.8922], ["O", 0.0624, 0.7316, 0.859], ["In", 0.7838, 0.7382, 0.8083], ["O", 0.8254, 0.0465, 0.8517], ["Hf", 0.8526, 0.3659, 0.9318], ["O", 0.8307, 0.6678, 0.6671], ["O", 0.0062, 0.0026, 0.6678], ["In", 0.6756, 0.6873, 0.6934], ["O", 0.2747, 0.8377, 0.9052], ["In", 0.8825, 0.5494, 0.8673], ["O", 0.4476, 0.0928, 0.7837], ["In", 0.1536, 0.1467, 0.9313], ["Hf", 0.6591, 0.9987, 0.9324], ["O", 0.5023, 0.5426, 0.6669], ["Hf", 0.5339, 0.1853, 0.694], ["O", 0.1865, 0.402, 0.8414], ["In", 0.7152, 0.8522, 0.8725], ["O", 0.7049, 0.2549, 0.8084], ["O", 0.0422, 0.52, 0.9059], ["Hf", 0.0681, 0.4269, 0.806], ["O", 0.4948, 0.9861, 0.9606], ["Hf", 0.4216, 0.8826, 0.8737], ["O", 0.7806, 0.4704, 0.907], ["O", 0.9935, 0.502, 0.961], ["O", 0.3086, 0.1016, 0.8992], ["Hf", 0.0205, 0.9646, 0.7572], ["O", 0.317, 0.653, 0.9579], ["O", 0.9322, 0.7519, 0.7764], ["Hf", 0.8588, 0.8595, 0.9336], ["Hf", 0.4368, 0.6294, 0.8161], ["Hf", 0.5283, 0.4496, 0.7532], ["O", 0.7426, 0.7142, 0.9004], ["Hf", 0.6489, 0.854, 0.7596], ["O", 0.1826, 0.9437, 0.7781], ["In", 0.3435, 0.5023, 0.935], ["O", 0.8023, 0.1786, 0.9556], ["O", 0.6645, 0.0277, 0.7767], ["O", 0.9704, 0.8865, 0.8321], ["O", 0.2982, 0.5172, 0.8918], ["O", 0.413, 0.208, 0.7259], ["Hf", 0.3259, 0.3465, 0.8649], ["In", 0.2648, 0.6445, 0.7567], ["In", 0.1494, 0.6556, 0.6918], ["O", 0.837, 0.9229, 0.7782], ["O", 0.3813, 0.7537, 0.8388], ["In", 0.4963, 0.9646, 0.8075], ["O", 0.1244, 0.1294, 0.7847], ["In", 0.9117, 0.566, 0.7622], ["O", 0.1852, 0.1485, 0.8435], ["O", 0.5358, 0.0755, 0.9077], ["O", 0.6964, 0.9641, 0.7208], ["In", 0.8122, 0.4796, 0.6932], ["O", 0.2854, 0.9589, 0.8346], ["O", 0.1116, 0.6368, 0.789], ["O", 0.1833, 0.3266, 0.9567], ["O", 0.037, 0.9397, 0.9095], ["O", 0.8229, 0.6862, 0.9582], ["O", 0.4362, 0.3231, 0.7889], ["O", 0.1859, 0.8455, 0.9597], ["O", 0.5047, 0.6993, 0.719], ["In", 0.6555, 0.5258, 0.93], ["O", 0.5763, 0.0425, 0.8495], ["In", 0.1371, 0.9502, 0.8703], ["O", 0.6836, 0.3555, 0.9561], ["Hf", 0.8736, 0.0386, 0.6954], ["O", 0.8566, 0.1637, 0.6678], ["O", 0.5841, 0.6349, 0.7758], ["In", 0.3339, 0.99, 0.7448], ["O", 0.44, 0.2484, 0.8428], ["O", 0.6831, 0.862, 0.9589], ["O", 0.9296, 0.2267, 0.8108], ["O", 0.3061, 0.7997, 0.7237], ["O", 0.6748, 0.8585, 0.6691], ["Hf", 0.0862, 0.3951, 0.8808], ["Hf", 0.6188, 0.3721, 0.8176], ["O", 0.3471, 0.691, 0.669], ["In", 0.0077, 0.8312, 0.6914], ["O", 0.4669, 0.4957, 0.838], ["Hf", 0.3499, 0.0047, 0.9356], ["O", 0.9402, 0.3953, 0.7677], ["O", 0.3185, 0.145, 0.9585], ["O", 0.6611, 0.5212, 0.718], ["O", 0.35, 0.3907, 0.7248], ["O", 0.8112, 0.9901, 0.9109], ["O", 0.979, 0.6445, 0.7182], ["O", 0.7762, 0.565, 0.828], ["O", 0.8577, 0.8501, 0.7182], ["O", 0.7171, 0.2915, 0.7188], ["Hf", 0.3392, 0.5159, 0.6942], ["O", 0.2663, 0.5058, 0.7878], ["In", 0.0976, 0.7901, 0.814], ["In", 0.1588, 0.6708, 0.9366], ["O", 0.1406, 0.2524, 0.8937], ["O", 0.6923, 0.4363, 0.7719], ["O", 0.6395, 0.7779, 0.8288]]}, "structure_after_r2scan": {"lattice_angstrom": [[9.567, 5.524, 0.0], [-9.567, 5.524, 0.0], [0.0, 0.0, 44.738]], "sites_fractional": [["Ga", 0.9989, 0.4977, 0.6265], ["Ga", 0.1691, 0.8326, 0.6264], ["Ga", 0.0021, 0.0006, 0.6266], ["Ga", 0.1704, 0.3305, 0.6293], ["Ga", 0.3371, 0.6701, 0.6267], ["Ga", 0.3359, 0.1667, 0.6283], ["Ga", 0.5022, 0.5032, 0.6269], ["Ga", 0.6702, 0.8371, 0.6275], ["Ga", 0.5037, 0.0028, 0.6255], ["Ga", 0.6669, 0.3341, 0.6242], ["Ga", 0.8343, 0.6659, 0.6257], ["Ga", 0.8371, 0.168, 0.6284], ["N", 0.1686, 0.6655, 0.6127], ["N", 0.3353, 0.001, 0.6128], ["N", 0.17, 0.1666, 0.6135], ["N", 0.3327, 0.5003, 0.6135], ["N", 0.5032, 0.835, 0.6127], ["N", 0.4983, 0.3348, 0.6126], ["N", 0.6689, 0.6699, 0.6127], ["N", 0.836, 0.0009, 0.6127], ["N", 0.6716, 0.1682, 0.6122], ["N", 0.8345, 0.5005, 0.6116], ["N", 0.0021, 0.8337, 0.6127], ["N", 0.0054, 0.3329, 0.6138], ["Ga", 0.1669, 0.6664, 0.5692], ["Ga", 0.3335, 0.0005, 0.5692], ["Ga", 0.1674, 0.1672, 0.5696], ["Ga", 0.3325, 0.4995, 0.5696], ["Ga", 0.5006, 0.8334, 0.569], ["Ga", 0.499, 0.3334, 0.5691], ["Ga", 0.6668, 0.6674, 0.5692], ["Ga", 0.8335, 0.0002, 0.5693], ["Ga", 0.668, 0.1667, 0.5689], ["Ga", 0.8338, 0.5004, 0.5685], ["Ga", 0.0003, 0.8337, 0.5691], ["Ga", 0.0011, 0.3329, 0.5698], ["N", 0.0, 0.5, 0.5548], ["N", 0.1667, 0.8333, 0.5548], ["N", 0.0, 0.0, 0.5548], ["N", 0.1667, 0.3333, 0.5548], ["N", 0.3333, 0.6667, 0.5548], ["N", 0.3333, 0.1667, 0.5548], ["N", 0.5, 0.5, 0.5548], ["N", 0.6667, 0.8333, 0.5548], ["N", 0.5, 0.0, 0.5548], ["N", 0.6667, 0.3333, 0.5548], ["N", 0.8333, 0.6667, 0.5548], ["N", 0.8333, 0.1667, 0.5548], ["Ga", 0.0, 0.5, 0.5111], ["Ga", 0.1667, 0.8333, 0.5111], ["Ga", 0.0, 0.0, 0.5111], ["Ga", 0.1667, 0.3333, 0.5111], ["Ga", 0.3333, 0.6667, 0.5111], ["Ga", 0.3333, 0.1667, 0.5111], ["Ga", 0.5, 0.5, 0.5111], ["Ga", 0.6667, 0.8333, 0.5111], ["Ga", 0.5, 0.0, 0.5111], ["Ga", 0.6667, 0.3333, 0.5111], ["Ga", 0.8333, 0.6667, 0.5111], ["Ga", 0.8333, 0.1667, 0.5111], ["N", 0.1667, 0.6667, 0.4967], ["N", 0.3333, 1.0, 0.4967], ["N", 0.1667, 0.1667, 0.4967], ["N", 0.3333, 0.5, 0.4967], ["N", 0.5, 0.8333, 0.4967], ["N", 0.5, 0.3333, 0.4967], ["N", 0.6667, 0.6667, 0.4967], ["N", 0.8333, 1.0, 0.4967], ["N", 0.6667, 0.1667, 0.4967], ["N", 0.8333, 0.5, 0.4967], ["N", 0.0, 0.8333, 0.4967], ["N", 1.0, 0.3333, 0.4967], ["Ga", 0.1667, 0.6667, 0.453], ["Ga", 0.3333, 1.0, 0.453], ["Ga", 0.1667, 0.1667, 0.453], ["Ga", 0.3333, 0.5, 0.453], ["Ga", 0.5, 0.8333, 0.453], ["Ga", 0.5, 0.3333, 0.453], ["Ga", 0.6667, 0.6667, 0.453], ["Ga", 0.8333, 1.0, 0.453], ["Ga", 0.6667, 0.1667, 0.453], ["Ga", 0.8333, 0.5, 0.453], ["Ga", 0.0, 0.8333, 0.453], ["Ga", 1.0, 0.3333, 0.453], ["N", 0.0, 0.5, 0.4387], ["N", 0.1667, 0.8333, 0.4387], ["N", 0.0, 0.0, 0.4387], ["N", 0.1667, 0.3333, 0.4387], ["N", 0.3333, 0.6667, 0.4387], ["N", 0.3333, 0.1667, 0.4387], ["N", 0.5, 0.5, 0.4387], ["N", 0.6667, 0.8333, 0.4387], ["N", 0.5, 0.0, 0.4387], ["N", 0.6667, 0.3333, 0.4387], ["N", 0.8333, 0.6667, 0.4387], ["N", 0.8333, 0.1667, 0.4387], ["Ga", 0.0, 0.5, 0.3949], ["Ga", 0.1667, 0.8333, 0.3949], ["Ga", 0.0, 0.0, 0.3949], ["Ga", 0.1667, 0.3333, 0.3949], ["Ga", 0.3333, 0.6667, 0.3949], ["Ga", 0.3333, 0.1667, 0.3949], ["Ga", 0.5, 0.5, 0.3949], ["Ga", 0.6667, 0.8333, 0.3949], ["Ga", 0.5, 0.0, 0.3949], ["Ga", 0.6667, 0.3333, 0.3949], ["Ga", 0.8333, 0.6667, 0.3949], ["Ga", 0.8333, 0.1667, 0.3949], ["N", 0.1667, 0.6667, 0.3806], ["N", 0.3333, 1.0, 0.3806], ["N", 0.1667, 0.1667, 0.3806], ["N", 0.3333, 0.5, 0.3806], ["N", 0.5, 0.8333, 0.3806], ["N", 0.5, 0.3333, 0.3806], ["N", 0.6667, 0.6667, 0.3806], ["N", 0.8333, 1.0, 0.3806], ["N", 0.6667, 0.1667, 0.3806], ["N", 0.8333, 0.5, 0.3806], ["N", 0.0, 0.8333, 0.3806], ["N", 1.0, 0.3333, 0.3806], ["H", 0.3333, 1.0, 0.3578], ["H", 0.1667, 0.1667, 0.3578], ["H", 0.3333, 0.5, 0.3578], ["H", 0.5, 0.8333, 0.3578], ["H", 0.6667, 0.6667, 0.3578], ["H", 0.6667, 0.1667, 0.3578], ["H", 0.8333, 0.5, 0.3578], ["H", 0.0, 0.8333, 0.3578], ["H", 1.0, 0.3333, 0.3578], ["Ga", 0.996, 0.4984, 0.0027], ["Ga", 0.1651, 0.8346, 0.0019], ["Ga", 0.998, 0.002, 0.0019], ["Ga", 0.1662, 0.3304, 0.9981], ["Ga", 0.3308, 0.6647, 0.0], ["Ga", 0.3302, 0.1655, 0.0], ["Ga", 0.5005, 0.5014, 0.0], ["Ga", 0.6647, 0.8327, 0.0007], ["Ga", 0.4977, 0.9971, 0.0024], ["Ga", 0.666, 0.3335, 0.9971], ["Ga", 0.831, 0.6667, 0.9996], ["Ga", 0.8286, 0.1655, 0.9981], ["N", 0.1653, 0.6664, 0.0148], ["N", 0.3325, 0.001, 0.0153], ["N", 0.1666, 0.1675, 0.0148], ["N", 0.3312, 0.4978, 0.0138], ["N", 0.4969, 0.8293, 0.0149], ["N", 0.4995, 0.3326, 0.013], ["N", 0.6654, 0.6672, 0.0147], ["N", 0.8298, 0.0023, 0.0146], ["N", 0.6651, 0.1681, 0.0138], ["N", 0.8286, 0.4996, 0.0145], ["N", 0.9975, 0.8331, 0.0146], ["N", 0.9983, 0.3292, 0.0132], ["Ga", 0.1671, 0.6668, 0.0583], ["Ga", 0.3333, 0.0006, 0.0585], ["Ga", 0.1672, 0.1674, 0.0581], ["Ga", 0.3329, 0.4994, 0.0575], ["Ga", 0.4996, 0.8323, 0.0583], ["Ga", 0.5006, 0.3332, 0.0572], ["Ga", 0.6666, 0.6668, 0.058], ["Ga", 0.8325, 0.0009, 0.058], ["Ga", 0.6673, 0.168, 0.0575], ["Ga", 0.8317, 0.4999, 0.0578], ["Ga", 0.9992, 0.8328, 0.0581], ["Ga", 0.9999, 0.3316, 0.0574], ["N", 0.0, 0.5, 0.0724], ["N", 0.1667, 0.8333, 0.0724], ["N", 0.0, 0.0, 0.0724], ["N", 0.1667, 0.3333, 0.0724], ["N", 0.3333, 0.6667, 0.0724], ["N", 0.3333, 0.1667, 0.0724], ["N", 0.5, 0.5, 0.0724], ["N", 0.6667, 0.8333, 0.0724], ["N", 0.5, 0.0, 0.0724], ["N", 0.6667, 0.3333, 0.0724], ["N", 0.8333, 0.6667, 0.0724], ["N", 0.8333, 0.1667, 0.0724], ["Ga", 0.0, 0.5, 0.1161], ["Ga", 0.1667, 0.8333, 0.1161], ["Ga", 0.0, 0.0, 0.1161], ["Ga", 0.1667, 0.3333, 0.1161], ["Ga", 0.3333, 0.6667, 0.1161], ["Ga", 0.3333, 0.1667, 0.1161], ["Ga", 0.5, 0.5, 0.1161], ["Ga", 0.6667, 0.8333, 0.1161], ["Ga", 0.5, 0.0, 0.1161], ["Ga", 0.6667, 0.3333, 0.1161], ["Ga", 0.8333, 0.6667, 0.1161], ["Ga", 0.8333, 0.1667, 0.1161], ["N", 0.1667, 0.6667, 0.1304], ["N", 0.3333, 1.0, 0.1304], ["N", 0.1667, 0.1667, 0.1304], ["N", 0.3333, 0.5, 0.1304], ["N", 0.5, 0.8333, 0.1304], ["N", 0.5, 0.3333, 0.1304], ["N", 0.6667, 0.6667, 0.1304], ["N", 0.8333, 1.0, 0.1304], ["N", 0.6667, 0.1667, 0.1304], ["N", 0.8333, 0.5, 0.1304], ["N", 0.0, 0.8333, 0.1304], ["N", 1.0, 0.3333, 0.1304], ["Ga", 0.1667, 0.6667, 0.1742], ["Ga", 0.3333, 1.0, 0.1742], ["Ga", 0.1667, 0.1667, 0.1742], ["Ga", 0.3333, 0.5, 0.1742], ["Ga", 0.5, 0.8333, 0.1742], ["Ga", 0.5, 0.3333, 0.1742], ["Ga", 0.6667, 0.6667, 0.1742], ["Ga", 0.8333, 1.0, 0.1742], ["Ga", 0.6667, 0.1667, 0.1742], ["Ga", 0.8333, 0.5, 0.1742], ["Ga", 0.0, 0.8333, 0.1742], ["Ga", 1.0, 0.3333, 0.1742], ["N", 0.0, 0.5, 0.1885], ["N", 0.1667, 0.8333, 0.1885], ["N", 0.0, 0.0, 0.1885], ["N", 0.1667, 0.3333, 0.1885], ["N", 0.3333, 0.6667, 0.1885], ["N", 0.3333, 0.1667, 0.1885], ["N", 0.5, 0.5, 0.1885], ["N", 0.6667, 0.8333, 0.1885], ["N", 0.5, 0.0, 0.1885], ["N", 0.6667, 0.3333, 0.1885], ["N", 0.8333, 0.6667, 0.1885], ["N", 0.8333, 0.1667, 0.1885], ["Ga", 0.0, 0.5, 0.2322], ["Ga", 0.1667, 0.8333, 0.2322], ["Ga", 0.0, 0.0, 0.2322], ["Ga", 0.1667, 0.3333, 0.2322], ["Ga", 0.3333, 0.6667, 0.2322], ["Ga", 0.3333, 0.1667, 0.2322], ["Ga", 0.5, 0.5, 0.2322], ["Ga", 0.6667, 0.8333, 0.2322], ["Ga", 0.5, 0.0, 0.2322], ["Ga", 0.6667, 0.3333, 0.2322], ["Ga", 0.8333, 0.6667, 0.2322], ["Ga", 0.8333, 0.1667, 0.2322], ["N", 0.1667, 0.6667, 0.2465], ["N", 0.3333, 1.0, 0.2465], ["N", 0.1667, 0.1667, 0.2465], ["N", 0.3333, 0.5, 0.2465], ["N", 0.5, 0.8333, 0.2465], ["N", 0.5, 0.3333, 0.2465], ["N", 0.6667, 0.6667, 0.2465], ["N", 0.8333, 1.0, 0.2465], ["N", 0.6667, 0.1667, 0.2465], ["N", 0.8333, 0.5, 0.2465], ["N", 0.0, 0.8333, 0.2465], ["N", 1.0, 0.3333, 0.2465], ["H", 0.3333, 1.0, 0.2693], ["H", 0.1667, 0.1667, 0.2693], ["H", 0.3333, 0.5, 0.2693], ["H", 0.5, 0.8333, 0.2693], ["H", 0.6667, 0.6667, 0.2693], ["H", 0.6667, 0.1667, 0.2693], ["H", 0.8333, 0.5, 0.2693], ["H", 0.0, 0.8333, 0.2693], ["H", 1.0, 0.3333, 0.2693], ["Hf", 0.2324, 0.1859, 0.7039], ["O", 0.515, 0.0277, 0.7226], ["In", 0.9763, 0.0612, 0.8236], ["In", 0.717, 0.2127, 0.763], ["O", 0.4779, 0.3794, 0.8991], ["O", 0.9846, 0.4956, 0.6671], ["Hf", 0.5069, 0.8699, 0.6977], ["Hf", 0.7828, 0.1968, 0.847], ["Hf", 0.2902, 0.1158, 0.8069], ["O", 0.3479, 0.1633, 0.67], ["O", 0.6946, 0.3277, 0.8595], ["O", 0.5327, 0.8285, 0.8985], ["O", 0.5113, 0.0104, 0.6669], ["O", 0.4464, 0.7646, 0.7819], ["O", 0.0361, 0.1215, 0.7238], ["O", 0.9893, 0.0098, 0.9615], ["In", 0.5175, 0.2196, 0.8852], ["O", 0.1573, 0.9782, 0.7213], ["O", 0.1862, 0.5144, 0.7181], ["O", 0.5071, 0.5126, 0.9587], ["O", 0.1626, 0.8188, 0.6674], ["O", 0.6544, 0.3303, 0.6648], ["O", 0.2091, 0.3272, 0.6711], ["O", 0.9732, 0.4268, 0.8446], ["O", 0.8686, 0.2606, 0.8914], ["O", 0.06, 0.7188, 0.8596], ["In", 0.7699, 0.7207, 0.8085], ["O", 0.8084, 0.0261, 0.851], ["Hf", 0.8578, 0.3598, 0.9315], ["O", 0.829, 0.6613, 0.6674], ["O", 0.0076, 0.9998, 0.6684], ["In", 0.6733, 0.6781, 0.694], ["O", 0.2668, 0.8287, 0.9062], ["In", 0.8766, 0.5379, 0.8659], ["O", 0.4421, 0.0759, 0.7845], ["In", 0.1475, 0.1401, 0.9309], ["Hf", 0.6527, 0.9887, 0.9328], ["O", 0.5009, 0.5359, 0.6672], ["Hf", 0.5314, 0.1786, 0.6942], ["O", 0.2106, 0.4229, 0.8403], ["In", 0.7003, 0.8342, 0.8726], ["O", 0.7003, 0.2415, 0.8094], ["O", 0.059, 0.5024, 0.9089], ["Hf", 0.0642, 0.4155, 0.8048], ["O", 0.4893, 0.9801, 0.9614], ["Hf", 0.4115, 0.8695, 0.8744], ["O", 0.8054, 0.4836, 0.9086], ["O", 0.9893, 0.4971, 0.9619], ["O", 0.3012, 0.0909, 0.8992], ["Hf", 0.0135, 0.9485, 0.7575], ["O", 0.3154, 0.6488, 0.9586], ["O", 0.9252, 0.7363, 0.7774], ["Hf", 0.8514, 0.8501, 0.9337], ["Hf", 0.414, 0.6006, 0.8185], ["Hf", 0.5218, 0.433, 0.7528], ["O", 0.731, 0.7022, 0.9014], ["Hf", 0.6408, 0.8378, 0.7603], ["O", 0.1762, 0.928, 0.7781], ["In", 0.3428, 0.5003, 0.9353], ["O", 0.7991, 0.1709, 0.9557], ["O", 0.6574, 0.0112, 0.7781], ["O", 0.9576, 0.8674, 0.8336], ["O", 0.3087, 0.5033, 0.891], ["O", 0.409, 0.199, 0.7264], ["Hf", 0.3304, 0.337, 0.8655], ["In", 0.2636, 0.6358, 0.7566], ["In", 0.1491, 0.6497, 0.692], ["O", 0.829, 0.9062, 0.7786], ["O", 0.3719, 0.7393, 0.8402], ["In", 0.4887, 0.9459, 0.8088], ["O", 0.1145, 0.1104, 0.7854], ["In", 0.904, 0.5508, 0.7621], ["O", 0.1807, 0.14, 0.8434], ["O", 0.5291, 0.0631, 0.9086], ["O", 0.695, 0.9557, 0.722], ["In", 0.8117, 0.4719, 0.6933], ["O", 0.2756, 0.9447, 0.8352], ["O", 0.1063, 0.6228, 0.7887], ["O", 0.1827, 0.3218, 0.9567], ["O", 0.0302, 0.9298, 0.9099], ["O", 0.8191, 0.6804, 0.9588], ["O", 0.4282, 0.3062, 0.7885], ["O", 0.1819, 0.8408, 0.9607], ["O", 0.5023, 0.6923, 0.7194], ["In", 0.655, 0.5128, 0.9296], ["O", 0.5669, 0.0325, 0.8509], ["In", 0.1288, 0.936, 0.8708], ["O", 0.6841, 0.3493, 0.9557], ["Hf", 0.8705, 0.0317, 0.696], ["O", 0.8524, 0.1564, 0.6685], ["O", 0.5811, 0.6188, 0.7749], ["In", 0.3306, 0.9804, 0.745], ["O", 0.4348, 0.2283, 0.8425], ["O", 0.678, 0.8555, 0.9597], ["O", 0.934, 0.2176, 0.8138], ["O", 0.3075, 0.7929, 0.724], ["O", 0.6741, 0.8521, 0.6696], ["Hf", 0.0916, 0.3911, 0.8793], ["Hf", 0.6118, 0.3593, 0.8175], ["O", 0.3466, 0.6856, 0.6693], ["In", 0.0062, 0.8245, 0.6912], ["O", 0.4736, 0.4768, 0.837], ["Hf", 0.3441, 0.9976, 0.9363], ["O", 0.9286, 0.3773, 0.7687], ["O", 0.313, 0.1384, 0.9587], ["O", 0.6582, 0.5103, 0.7181], ["O", 0.3458, 0.3819, 0.7245], ["O", 0.8018, 0.9789, 0.9108], ["O", 0.9783, 0.6373, 0.7187], ["O", 0.7734, 0.5512, 0.827], ["O", 0.8559, 0.8409, 0.7182], ["O", 0.7141, 0.2841, 0.7192], ["Hf", 0.3361, 0.5074, 0.6941], ["O", 0.2597, 0.4886, 0.786], ["In", 0.0889, 0.7745, 0.8141], ["In", 0.1545, 0.6654, 0.9379], ["O", 0.1358, 0.2429, 0.8923], ["O", 0.6844, 0.4174, 0.7721], ["O", 0.6216, 0.7548, 0.8294]]}, "definitions": "The barrier for holes is the channel's valence edge less the insulator's, and that for electrons is the insulator's conduction edge less the channel's. By our own rule, the glass's valence edge passes over one filled level for every 20 anions, which in oxides usually puts it 0.2 to 0.7 eV under the highest, and with nitrogen can put it further. Its conduction edge passes over up to as many empty levels that are spread over fewer than ten atoms.", "run_times": ["r²SCAN and HSE06 on the channel's crystal (4 atoms): 11 s on 16 vCPUs (Intel Xeon).", "melt, quench and vibrations of the glass with PET-MAD, 6 runs (110 atoms): 1,872 to 2,342 s each on 4 vCPUs (AMD EPYC).", "r²SCAN relaxation of the glass in the DFT code, 6 runs (110 atoms): 226 to 699 s each on 16 vCPUs (Intel Xeon).", "levels of the glass in the DFT code, once with HSE06 and twice with dielectric-dependent PBE0, 6 runs (110 atoms): 588 to 1,916 s each on 16 vCPUs (AMD EPYC, Intel Xeon).", "melt and quench of the insulator on the channel with PET-MAD, 10 runs (287 atoms): 1,020 to 1,874 s each on 16 vCPUs (AMD EPYC, Intel Xeon).", "r²SCAN relaxation of the stack in the DFT code, 10 runs (377 atoms): 454 to 1,909 s each on 16 vCPUs (Intel Xeon)."]}